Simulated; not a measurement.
{"formula": "C14H9MnO7", "space_group": "P-1", "property": "band gap", "method": {"name": "HSE06, without phonons or spin–orbit coupling, but for the values that name the coupling", "program": "dft", "known_error": ""}, "notes": ["Coordinates of k are in the reciprocal axes of the conventional cell."], "structure": {"cell": {"a": 8.983, "b": 9.538, "c": 9.725, "alpha": 68.73, "beta": 65.16, "gamma": 69.6}, "sites": [["Mn", "2i", 0.1546, 0.3089, 0.2476], ["H", "2i", 0.1216, 0.8921, 0.107], ["H", "2i", 0.1684, 0.692, 0.2099], ["H", "2i", 0.1875, 0.1217, 0.7284], ["H", "2i", 0.3155, 0.771, 0.0288], ["H", "2i", 0.2984, 0.878, 0.6414], ["H", "2i", 0.3572, 0.1932, 0.8263], ["H", "2i", 0.4109, 0.5038, 0.4248], ["H", "2i", 0.389, 0.6189, 0.6518], ["H", "2i", 0.4753, 0.3119, 0.5345], ["C", "2i", 0.0292, 0.5304, 0.7334], ["C", "2i", 0.0708, 0.2292, 0.1634], ["C", "2i", 0.0817, 0.1778, 0.4414], ["C", "2i", 0.2192, 0.7934, 0.1385], ["C", "2i", 0.2829, 0.3973, 0.052], ["C", "2i", 0.2956, 0.8317, 0.2264], ["C", "2i", 0.3084, 0.0468, 0.7336], ["C", "2i", 0.3749, 0.1458, 0.2469], ["C", "2i", 0.3696, 0.9106, 0.6866], ["C", "2i", 0.3987, 0.3265, 0.3516], ["C", "2i", 0.4037, 0.0876, 0.7882], ["C", "2i", 0.4405, 0.0071, 0.2047], ["C", "2i", 0.4746, 0.1839, 0.3026], ["C", "2i", 0.4782, 0.3861, 0.4179], ["O", "2i", 0.0125, 0.1847, 0.1065], ["O", "2i", 0.0527, 0.0877, 0.5589], ["O", "2i", 0.1452, 0.4282, 0.7249], ["O", "2i", 0.2568, 0.4, 0.3397], ["O", "2i", 0.3075, 0.7598, 0.3534], ["O", "2i", 0.3727, 0.4431, 0.9301], ["O", "2i", 0.3522, 0.9637, 0.1438]], "relaxed_in": "r²SCAN+rVV10", "starting_structure": "a measured one from the Crystallography Open Database"}, "values": {"band_gap_eV": 3.72, "gap_type": "indirect, but nearly direct", "valence_top_at": "zone-boundary point k = (0.5, 0, 0)", "conduction_bottom_at": "Γ", "least_direct_gap_eV": 3.74, "least_direct_gap_at": "Γ", "band_gap_with_spin_orbit_eV": 3.72}, "ground_state": {"method": "r²SCAN+rVV10", "program": "dft", "energy_above_hull_meV_per_atom": 307, "band_gap_eV": 2.83, "magnetic_order": "none"}, "notes_on_the_results": {"notes": ["Spin–orbit coupling doesn't change the gap in r²SCAN on this structure, and so is taken not to change HSE06's.", "The remaining notes are on the crystal's structure and ground state.", "Its volume ends 7% smaller than in the measured structure from which it began. The calculation leaves out thermal and zero-point expansion."]}, "run_times": {"this_property": ["HSE06 single point with band energies (62 atoms, 12 k-points, bands at 6 k-points): 40 s on 32 vCPUs (Intel Xeon).", "r²SCAN single point, 2 runs (62 atoms): 25 s (3×3×3 k-mesh) and 44 s (72 k-points) on 16 vCPUs (Intel Xeon).", "r²SCAN single point with band energies, 2 runs (62 atoms, 3×3×3 k-mesh): 32 s (bands at 30 k-points) and 55 s (bands at 69 k-points) on 16 vCPUs (Intel Xeon).", "r²SCAN+SOC single point with band energies (62 atoms, 3×3×3 k-mesh, with a search for the band edges over many further k-points): 76 s on 16 vCPUs (Intel Xeon).", "Together these used 83 vCPU-minutes.", "Of these, the runs added for a study of the band edges with spin–orbit coupling (methods run: r²SCAN, r²SCAN+SOC) used 62 vCPU-minutes.", "A calculation may also rest on runs that weren't added for it."]}}